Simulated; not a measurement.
{"material": "amorphous Ga₃₄In₃₄Sn₃₂ oxide", "family": "amorphous oxide semiconductors", "design": {"base": "Sn", "second": "Ga", "second_percent": 34, "third": "In", "third_percent": 34, "fourth": null, "fourth_percent": 0}, "nominal_atomic_percent": {"Ga": 12.78, "In": 12.78, "O": 62.41, "Sn": 12.03}, "method": "The learned potential PET-MAD-S 1.6 cooled 6 melts of about 100 atoms (starting temperature 3600 to 4000 K) at 79 to 88 K/ps, with its pressure corrected to DFT's, to 45% of their starting temperature, and then to 300 K in a few ps. r²SCAN+rVV10 then relaxed each glass's atoms and volume at 0 K. Springs kept the hot anions from pairing. So fast a quench leaves more disorder than a real glass has, and the composition may really crystallise or unmix. VASP then calculated the cells in r²SCAN+rVV10 at one k-point, without spin. A cell counts as relaxed if no force is over 0.15 eV/Å. A learned potential proposes how the ions follow a strain or a field, and directions in which it slides are pinned. That can leave one cell's modulus a fifth too high. The moduli are Voigt's averages, an upper bound. Neighbours are counted within 1.32 times the cation's usual distance to its three nearest anions, and their means are over the cations. The mean bond length averages each kind of bond's median. The formation energy is from the elements' crystals and molecules, whose runs had their own cutoff and k-meshes, with no correction. The electrons' responses are plain r²SCAN's. ε∞ is from our DFT code, by perturbation theory on a 3×3×3 mesh, with the cells as VASP had relaxed them. The ions' part of κ is VASP's, with Born charges from a finite field at one k-point. The spectrum is VASP's, of independent electrons on a 3×3×3 mesh, with the empty bands raised by HSE06's shift. Tauc's line is fitted where α is 30,000 to 200,000 per cm, and no gap is given where it ends well below the cells' lowest transitions. The index is at 633 nm, from our DFT code's ε∞, with that spectrum's dispersion.", "check_against_measurements": {"summary": "Against measurements on dense films and bulk glasses of oxides and oxynitrides, this method's mean error, and its root-mean-square error in a change, were: density 1% low and 5% (45 cases); Young's modulus 18% low and 21% (29 cases); index 1% high and 3% (34 cases); dielectric constant κ 3% low and 37% (76 cases); Tauc gap 13% low and 23% (31 cases, and 1 with no value). Over amorphous materials of all sorts, they were 1% high and 2% for 50 bond lengths, and 1% high and 13% for 53 coordination numbers. No formation energy or thermal conductivity was compared. Those cases had ε∞ from VASP's finite field at one k-point, so the index and κ with our DFT code's ε∞ haven't been compared with measurements.", "properties": {"density": {"bar": "met", "least_change_taken_as_resolved": "12%"}, "Young's modulus": {"bar": "missed, with an error in a change of 21% (23% among films), against a bar of 11% and 64% for predicting no change", "least_change_taken_as_resolved": "26%"}, "refractive index": {"bar": "missed, with an error in a change of 4.1% among films, against a bar of 3.5% and 19% for predicting no change", "least_change_taken_as_resolved": "7%"}, "dielectric constant κ": {"bar": "missed, with an error in a change of 37% (45% among films), against a bar of 15% and 90% for predicting no change", "least_change_taken_as_resolved": "57%"}, "mean bond length": {"bar": "missed, with an error in a change of 2.7% among films, against a bar of 2% and 22% for predicting no change", "least_change_taken_as_resolved": "4%"}, "mean coordination number": {"bar": "missed, with an error in a change of 13% (15% among films), against a bar of 10% and 69% for predicting no change", "least_change_taken_as_resolved": "17%"}}}, "density_g_per_cm3": {"mean": 6.32, "standard_error": 0.044, "cells": 6}, "youngs_modulus_gpa": {"mean": 118.206, "standard_error": 3.026, "cells": 6}, "refractive_index": {"mean": 2.098, "standard_error": 0.009, "cells": 4}, "static_dielectric_constant": {"mean": 15.433, "standard_error": 0.451, "cells": 4}, "mean_coordination": {"mean": 5.407, "standard_error": 0.026, "cells": 6}, "mean_bond_length_angstrom": {"mean": 2.051, "standard_error": 0.003, "cells": 6}, "formation_energy_ev_per_atom": {"mean": -1.844, "standard_error": 0.005, "cells": 6}, "reuss_lower_bound_on_youngs_modulus_gpa": 106.323, "neighbours": {"Ga": {"O": {"number": 4.584, "median_distance_angstrom": 1.89}}, "In": {"O": {"number": 5.883, "median_distance_angstrom": 2.169}}, "O": {"Ga": {"number": 0.941, "median_distance_angstrom": 1.89}, "In": {"number": 1.208, "median_distance_angstrom": 2.169}, "Sn": {"number": 1.109, "median_distance_angstrom": 2.06}}, "Sn": {"O": {"number": 5.778, "median_distance_angstrom": 2.06}}}, "notes_on_the_results": {"remarks": ["HSE06's highest filled and lowest empty levels at Γ, which may be a defect's, lie 2.43, 2.41, 2.52, 2.30 eV apart in the cells. It puts the six levels on each side of the gap 1.12 eV further apart, on average, than r²SCAN does.", "No Tauc gap is given, since the fitted line ends below the cells' lowest transitions.", "The cells' own indices are 2.102, 2.089, 2.120, 2.080, and those cells' mean density is 6.365 g/cm³."]}, "run_times": ["r²SCAN response to a field in our DFT code, 4 runs (101 atoms): 26 to 36 s each on one H100."]}